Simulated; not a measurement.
{"formula": "RbKHg2As2", "space_group": "P-3m1", "property": "electric field gradients and quadrupole couplings", "method": {"name": "r²SCAN+rVV10", "program": "dft", "known_error": "These runs use's own PAW data, which differ from the ground state's."}, "notes": ["The gradients are for atoms at rest. Vzz is the tensor's principal value of largest size. A coupling is the size of eQVzz/h, for the isotope's tabulated quadrupole moment Q (Stone, IAEA, INDC(NDS)-0833, 2021).", "Spin–orbit coupling is left out, which can move the gradients at and beside Hg. In our tests it moved some heavy elements' by next to nothing, and Bi's in Bi₂Se₃ by over half.", "We haven't compared a gradient at Hg with measurement, so the known error doesn't cover it."], "caution": "Some of these results are doubtful; see the notes after them.", "values": {"sites": {"Rb": {"Vzz_1e21_V_per_m2": -2.18, "asymmetry": 0.0, "isotope": "87Rb", "quadrupole_coupling_size_MHz": 7.04, "highest_NQR_line_MHz": 3.52}, "K": {"Vzz_1e21_V_per_m2": -0.38, "asymmetry": 0.0, "isotope": "39K", "quadrupole_coupling_size_MHz": 0.548, "highest_NQR_line_MHz": 0.274}, "Hg": {"Vzz_1e21_V_per_m2": 49.2, "asymmetry": 0.0, "Vzz_axis": "along c", "isotope": "201Hg", "quadrupole_coupling_size_MHz": 460, "highest_NQR_line_MHz": 230}, "As": {"Vzz_1e21_V_per_m2": -21.6, "asymmetry": 0.0, "isotope": "75As", "quadrupole_coupling_size_MHz": 162, "highest_NQR_line_MHz": 81.2}}}, "structure": {"cell": {"a": 4.55, "c": 10.084}, "sites": [["Rb", "1a", 0, 0, 0], ["K", "1b", 0, 0, 0.5], ["Hg", "2d", "1/3", "2/3", 0.2624], ["As", "2d", "1/3", "2/3", 0.7424]], "relaxed_in": "r²SCAN+rVV10", "starting_structure": "a calculated one from the Open Quantum Materials Database"}, "ground_state": {"method": "r²SCAN+rVV10", "program": "dft", "energy_above_hull_meV_per_atom": 0, "magnetic_order": "none"}, "notes_on_the_results": {"notes": ["At Rb, K and As, a coarser mesh of k-points may change the gradient by up to a quarter, or by 0.04 × 10²¹ V/m² where it is small.", "The remaining notes are on the crystal's structure and ground state.", "The ground state's bands, in r²SCAN+rVV10, touch or overlap only slightly, and that functional can close a real gap."]}, "run_times": {"this_property": ["r²SCAN+rVV10 single point with electric field gradients (6 atoms, 2,592 k-points): 64 s on 4 vCPUs (Intel Xeon).", "r²SCAN+rVV10 single point with electric field gradients on a coarser k-mesh as a check (6 atoms, 1,125 k-points): 21 s on 4 vCPUs (Intel Xeon).", "Together these used 5.7 vCPU-minutes."]}}